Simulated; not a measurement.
{"formula": "Sr2Rh4AuSb3", "space_group": "P-4m2", "property": "magnetic moments under pressure", "method": {"name": "r²SCAN, from cells of slightly less and more volume with the shape and atoms relaxed, at 0 K", "program": "dft", "known_error": "In our tests of r²SCAN on three strongly magnetic metals, the net moment's fall with pressure was within 12% of the measured one in two of them, but three times too small in YFe₂, and in 29 crystals whose d ln m/d ln V was 1 or more, another meta-GGA found no magnetic order in half, and typically differed by a factor of two in the rest."}, "notes": ["The values leave out spin–orbit coupling."], "caution": "Some of these results are doubtful; see the notes after them.", "values": {"log_moment_slope_with_log_volume": null, "hydrostatic_bulk_modulus_GPa": 100}, "structure": {"cell": {"a": 4.521, "c": 10.606}, "sites": [["Sr", "2g", 0, 0.5, 0.2563], ["Rh", "1a", 0, 0, 0], ["Rh", "1b", 0.5, 0.5, 0], ["Rh", "2g", 0, 0.5, 0.6303], ["Au", "1c", 0.5, 0.5, 0.5], ["Sb", "1d", 0, 0, 0.5], ["Sb", "2g", 0, 0.5, 0.8712]], "relaxed_in": "r²SCAN", "starting_structure": "a calculated one from the Alexandria database"}, "ground_state": {"method": "r²SCAN", "program": "dft", "energy_above_hull_meV_per_atom": 31, "magnetic_order": "antiferromagnetic", "kind_of_order_is_decided_in_this_method": false}, "notes_on_the_results": {"notes": ["With 2% less and more volume (steps of 0.02 in ln V), and the shape and atoms relaxed, in the same magnetic order, the pressure changes by +2.04 and −1.97 GPa, which is a bulk modulus of 100 GPa. Each 1% of volume changes a by 0.56% and c by −0.12%.", "The moments are too weak for a slope, at 0.047 μB per atom. From the squeezed cell to the stretched one, the integral of the spin density's size is 0.027, 0.047 and 0.059 μB per atom.", "Its elastic constants didn't settle whether the structure is mechanically stable, and these results are for it with its symmetry kept.", "The remaining notes are on the crystal's structure and ground state.", "The magnetic order is undecided, since the lowest states are too close to rank with confidence. DFT often gives a metal weak moments that the real one lacks, so this one's may not be real."]}, "run_times": {"this_property": ["r²SCAN relaxation in a fixed cell, 7 runs (20 atoms, 256 k-points, spin-polarised): from 67 s (2 steps) to 4.0 min (3 steps) on 16 vCPUs, summing to 16 min."]}}